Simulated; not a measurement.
{"formula": "HfSe3", "space_group": "P2_1/m", "property": "Seebeck coefficient against doping and temperature", "of": {"carriers": "electrons"}, "method": {"name": "Boltzmann equation at a constant relaxation time, on HSE06's bands with spin–orbit coupling, as our own script fitted them to its levels and r²SCAN's", "program": "The DFT code and BoltzTraP2 26.3.1", "known_error": "In our tests on 16 doped crystals with gaps under 1 eV in r²SCAN, it missed 66 measured coefficients by 20 μV/K in the median, and nine in ten by under 70. Our checks add no k-points between the lines that a note describes, so a value can occasionally be off by several times what they show, above all where many bands cross near an edge, as in a supercell."}, "notes": ["Each mass is that of one parabolic band with as many electrons and the same conductivity or Seebeck coefficient. Those are of the electrons alone, and count the undoped crystal's own among them.", "While one sign of carrier conducts, the coefficient depends on how the relaxation time changes with energy, and not on its length. The second set of values has scattering in proportion to the density of states, which in doped crystals missed measurements by more, nearly always falling short, and sometimes had the wrong sign.", "Doping only moves the Fermi level in the static crystal's bands, which is crude at 10²¹ per cm³. Phonon drag and polarons are left out, and whether the crystal can be so doped or so heated isn't calculated.", "The remaining notes are on the crystal's structure and ground state.", "With spin–orbit coupling a gap in r²SCAN+rVV10 is usually too narrow, so it needn't be nearer the real one than the gap without."], "caution": "Some of these results are doubtful; see the notes after them.", "values": {"net_doping_per_cm3": [1e+18, 1e+19, 1e+20, 1e+21], "seebeck_coefficient_microvolt_per_K": {"300 K": [-556, -359, -172, -43], "600 K": [-631, -435, -240, -89], "900 K": [-433, -477, -290, -123]}, "seebeck_coefficient_with_scattering_by_density_of_states_microvolt_per_K": {"300 K": [-506, -312, -148, 5], "600 K": [-601, -407, -216, -37], "900 K": [-339, -438, -253, -78]}, "seebeck_coefficient_by_axis_microvolt_per_K": {"best conducting": {"300 K": [-558, -361, -174, -43], "600 K": [-634, -437, -241, -89], "900 K": [-589, -484, -290, -123]}, "second": {"300 K": [-484, -287, -96, null], "600 K": [null, null, null, null], "900 K": [517, -233, null, null]}, "third": {"300 K": [null, null, null, null], "600 K": [null, null, null, null], "900 K": [null, null, null, null]}}, "conductivity_over_relaxation_time_1e18_per_ohm_m_s": {"300 K": [0.083, 0.83, 8.3, 78], "600 K": [0.082, 0.82, 8.2, 79], "900 K": [0.17, 0.82, 8.1, 79]}, "conductivity_over_relaxation_time_by_axis_1e18_per_ohm_m_s": {"best conducting": {"300 K": [0.24, 2.4, 24, 230], "600 K": [0.24, 2.4, 24, 230], "900 K": [0.44, 2.4, 24, 230]}, "second": {"300 K": [0.008, 0.077, 0.52, null], "600 K": [null, null, null, null], "900 K": [0.069, 0.055, null, null]}, "third": {"300 K": [null, null, null, null], "600 K": [null, null, null, null], "900 K": [null, null, null, null]}}, "undoped_seebeck_coefficient_microvolt_per_K": {"600 K": -333, "900 K": -288}, "undoped_seebeck_coefficient_with_scattering_by_density_of_states_microvolt_per_K": {"600 K": null, "900 K": -173}, "undoped_seebeck_coefficient_by_axis_microvolt_per_K": {"best conducting": {"600 K": -735, "900 K": -571}, "second": {"600 K": 761, "900 K": 559}, "third": {"600 K": 50, "900 K": 114}}, "undoped_conductivity_over_relaxation_time_1e18_per_ohm_m_s": {"600 K": 0.0059, "900 K": 0.14}, "undoped_conductivity_over_relaxation_time_by_axis_1e18_per_ohm_m_s": {"best conducting": {"600 K": 0.013, "900 K": 0.3}, "second": {"600 K": 0.0045, "900 K": 0.097}, "third": {"600 K": 0.00044, "900 K": 0.0083}}, "undoped_carriers_of_each_sign_per_cm3": {"600 K": 4.9e+16, "900 K": 1.2e+18}, "fermi_level_above_the_conduction_band_bottom_eV": {"300 K": [-0.1, -0.04, 0.04, 0.26], "600 K": [-0.25, -0.13, 0.0, 0.24], "900 K": [-0.38, -0.25, -0.06, 0.22]}, "conductivity_mass_in_electron_masses": {"300 K": [0.34, 0.34, 0.34, 0.36], "600 K": [0.34, 0.34, 0.35, 0.36], "900 K": [0.35, 0.35, 0.35, 0.36]}, "seebeck_mass_in_electron_masses": {"300 K": [1.6, 1.6, 1.6, 1.4], "600 K": [1.5, 1.5, 1.4, 1.6], "900 K": [1.5, 1.5, 1.4, 1.6]}, "highest_power_factor_over_relaxation_time_1e10_W_per_m_K2_s": {"300 K": 25, "600 K": 62, "900 K": 120}, "doping_at_that_power_factor_per_cm3": {"300 K": 1e+20, "600 K": 1e+21, "900 K": 1e+21}, "seebeck_coefficient_at_that_power_factor_microvolt_per_K": {"300 K": -152, "600 K": -89, "900 K": -123}, "with_a_coefficient_of_at_least_100_microvolt_per_K": {"highest_power_factor_over_relaxation_time_1e10_W_per_m_K2_s": {"600 K": 56}, "doping_at_that_power_factor_per_cm3": {"600 K": 3e+20}, "seebeck_coefficient_at_that_power_factor_microvolt_per_K": {"600 K": -153}}, "gap_of_these_bands_eV": 0.79}, "structure": {"cell": {"a": 5.404, "b": 3.726, "c": 9.463, "beta": 97.66}, "sites": [["Hf", "2e", 0.2139, 0.25, 0.3435], ["Se", "2e", 0.047, 0.25, 0.8259], ["Se", "2e", 0.6118, 0.25, 0.8307], ["Se", "2e", 0.7372, 0.25, 0.4469]], "relaxed_in": "r²SCAN+rVV10", "starting_structure": "a calculated one from the Materials Project"}, "ground_state": {"method": "r²SCAN+rVV10", "program": "dft", "energy_above_hull_meV_per_atom": 0, "magnetic_order": "none"}, "notes_on_the_results": {"notes": ["The bands are r²SCAN's, corrected by a fit to HSE06's own levels at 50 k-points. Near the edges the fit misses a point that is left out of it by about 4 meV, on average.", "The bands have a gap of 0.79 eV, against a gap of 0.42 eV in r²SCAN with spin–orbit coupling. HSE06 was made self-consistent on a thin k-mesh, which can widen a narrow gap by about 0.05 eV.", "Within 0.3 eV of their bottom, the conduction bands have minima at the zone-boundary point k = (0.5, 0, 0) (one valley) and at the zone-boundary point k = (0.5, 0, −0.5) (one valley, 0.28 eV higher). Here k is in the reciprocal axes of the conventional cell. Valleys with a barrier of under 15 meV between them count as one. Where two bands cross, the interpolation can make the crossing look like a valley.", "The sums count the calculated bands' states within 1.2 eV of the band edges, with BoltzTraP2's limit on the Fermi function's argument (fd._FD_XMAX) set to 60. For the second set, our script finds the mean squared velocity at each energy in bins of 0.005 meV, on up to eight randomly shifted k-meshes.", "BoltzTraP2 interpolated the bands from 1,219 k-points that symmetry leaves distinct, and misses further points near the edges by about 1 meV. The crystal's lattice planes lie up to 9.4 Å apart, so each k-point near a band edge was put on a line of 12 across the zone, at right angles to those planes. As a check, the sums were repeated with lines of half as many, and with a Fourier series that is smoother from one line to the next, each time with other random shifts. That changes the given tables of Seebeck coefficients and conductivities by 3% or less, with a coefficient's size taken as at least 86 μV/K and at most 500. Any that it changes by over 5%, or doesn't give, is null, as is an axis's coefficient wherever its conductivity is. So is any mass or power factor that rests on one, or itself changes by over 10%, or whose best doping isn't settled. The values along an axis are null wherever it conducts under 2% as well as the best, since the fit's errors of a few meV can exceed the bands' own dispersion along it.", "The undoped crystal's own electrons and holes change the coefficient by 10 μV/K or more up to 10¹⁸ per cm³ at 900 K, and the second set's often at heavier doping and lower temperature too. Those values hang on the gap, and on giving electrons and holes the same relaxation time.", "The undoped values hang on the gap, and the coefficient above all on the assumption that electrons and holes have the same relaxation time. At 600 K they hold only for a perfect crystal, since a real one's defects can outnumber so few carriers. At 300 K so few carriers cross the gap that they aren't given.", "The values without an axis are for grains of all orientations side by side. In so low a symmetry the axes are the conductivity's principal ones, which are found anew at each doping and temperature. It can conduct under 5% as well along the second and along the third as it does at best, so the coefficient there is of little use, and a few carriers of the other sign can set it.", "The highest power factor is sought among the dopings of 10¹⁷ to 10²¹ per cm³ that give the coefficient the carriers' own sign, and leave the Fermi level within 0.5 eV of the gap. At 600 and 900 K it is still rising at one of those limits. At 600 K its coefficient is under 100 μV/K in size, so the carriers' own conduction of heat would leave a poor thermoelectric.", "The remaining notes are on the crystal's structure and ground state.", "At its size, the gap in r²SCAN+rVV10 is typically 20 to 40% too narrow, by our tests, and can be under half the real one."]}, "run_times": {"this_property": ["r²SCAN single point, 2 runs (8 atoms): 6 s (48 k-points) and 12 s (210 k-points) on 4 vCPUs (AMD EPYC).", "r²SCAN single point with band energies (8 atoms, 126 k-points, bands at 191 k-points): 15 s on 16 vCPUs (Intel Xeon).", "r²SCAN single point with band energies, 2 runs (8 atoms, 126 k-points): 10 s (bands at 19 k-points) and 12 s (bands at 24 k-points) on 4 vCPUs (AMD EPYC).", "r²SCAN+SOC single point with band energies, 17 runs (8 atoms, 120 k-points): from 47 s (bands at 64 k-points) to 2.9 min (bands at 87 k-points) on 16 vCPUs, summing to 31 min.", "Gaussian-process model of a hybrid's correction to the bands, 4 runs: 2 s each on 4 vCPUs (Intel Xeon), summing to 8 s.", "HSE06+SOC single point with band energies, 3 runs (8 atoms, 18 k-points, light settings): from 4.5 min to 11 min (both of those: bands at 12 k-points) on 16 vCPUs (AMD EPYC), summing to 21 min.", "BoltzTraP2, band interpolation and Boltzmann transport, 3 runs (8 atoms, 9 bands): from 31 s to 75 s (both of those: 1,219 irreducible k-points) on 4 vCPUs (AMD EPYC), summing to 2.7 min.", "BoltzTraP2, band interpolation and search for valleys (8 atoms, 9 bands, 633 irreducible k-points): 25 s on 4 vCPUs (AMD EPYC).", "Together these used 14 vCPU-hours."]}}